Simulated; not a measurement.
{"formula": "NiSi", "space_group": "P2_13", "property": "lattice thermal conductivity", "of": {"temperature_K": 600}, "method": {"name": "the phonons' Boltzmann equation with three-phonon, four-phonon and isotope scattering but none by electrons, and wave-like tunnelling between branches, on forces from r²SCAN", "program": "The DFT code, phono3py 4.13 and FourPhonon 1.3, with our own scripts for the force constants", "known_error": "In our test on six metals, against the lattice's part in published calculations that have the electrons' scattering, three came within 15% and three were about 2 to 4 times too high, and four carbides and nitrides that we checked for their high values were 4 to 9 times too high."}, "notes": ["The conductivity is a mean over directions, for the perfect lattice as it is at 0 K, whether or not that survives to this temperature.", "The force constants were fitted to the forces in 108 randomly displaced supercells, without the long-range forces of Born charges, which need a gap.", "In r²SCAN the crystal has no gap, or one of under 0.1 eV. Heat that electrons carry, which is most of a good metal's, is left out, and so is their scattering of phonons. In our test, InAs, InSb and black phosphorus, whose calculated gaps are under 0.1 eV, came within 13% of their measured conductivities. Cu, TiC and θ-TaN came within 15% of the lattice's part in published calculations that have that scattering, but W was 4 times as high. Al was about 2 to 3.5 times as high as published even without it. TiN, HfN, TaC and NbC, which were checked for their high values, were 4 to 9 times as high as published lattice parts.", "The strongest bonds set the cubic forces' share, which says little of a loosely held atom.", "The carriers' medians are weighted by the heat that each mode carries, and that of the free path needn't be the product of the other two. These medians follow whichever modes still carry the heat, so more scattering can raise them.", "Branches are counted from the lowest at each wavevector.", "The phonons' mesh has 1,331 wavevectors, and a listed mode's share of the heat is that of all its equivalent wavevectors together. The modes nearest Γ also stand for the longer waves that the mesh misses, so their shares, and those of the lowest frequencies, depend on the mesh.", "Tunnelling between branches is in the conductivity, and is left out of the shares of the heat and of the medians. Tunnelling isn't calculated again for any figure in grains, with one isotope or without four-phonon scattering.", "The grains' walls are taken to scatter every phonon.", "The heat capacity and the diffusivity too are the vibrations' alone.", "The supercells' electrons are smeared by 0.2 eV, which weakens any anomaly that comes from the Fermi surface.", "Wavevectors q are in the reciprocal axes of the conventional cell.", "The remaining notes are on the crystal's structure and ground state.", "The measured crystal that matches it was made under high pressure, and may be only metastable at normal pressure.", "A real form can lie above another if it is made at high pressure or temperature. DFT can also misrank two forms, as r²SCAN puts rutile above anatase, and hcp Co above bcc."], "caution": "Some of these results are doubtful; see the notes after them.", "values": {"conductivity_W_per_m_K": 1.8, "isotopically_pure_conductivity_W_per_m_K": 1.8, "conductivity_in_100_nm_grains_W_per_m_K": 1.7, "lattice_thermal_diffusivity_mm2_per_s": 0.5, "isochoric_heat_capacity_MJ_per_m3_K": 3.61, "heat_carriers": {"median_free_path_nm": 4.3, "median_speed_km_per_s": 2.9, "median_lifetime_ps": 1.4, "percent_of_heat_capacity_that_carries_half_the_heat": 1.6}, "frequency_below_which_heat_is_carried_cm-1": {"50%": 86, "90%": 170}, "percent_of_heat_by_frequency_cm-1": {"0 to 25": 5, "25 to 50": 16, "50 to 75": 21, "75 to 100": 19, "100 to 125": 20, "125 to 150": 6, "150 to 175": 3, "175 to 200": 3, "200 to 225": 1, "over 225": 4}, "percent_of_heat_by_branch": {"1": 24, "2": 29, "3": 30, "4": 3, "5": 1, "6": 1, "7 to 24": 12}, "modes_that_carry_the_most_heat": [{"branch": 3, "at": "q = (1/11, 1/11, 0)", "equivalent_wavevectors": 12, "frequency_cm-1": 61, "speed_km_per_s": 6.0, "lifetime_ps": 4.6, "percent_of_heat": 7.5}, {"branch": 3, "at": "q = (1/11, 0, 0)", "equivalent_wavevectors": 6, "frequency_cm-1": 41, "speed_km_per_s": 5.9, "lifetime_ps": 6.4, "percent_of_heat": 5.9}, {"branch": 3, "at": "q = (1/11, 1/11, 1/11)", "equivalent_wavevectors": 8, "frequency_cm-1": 75, "speed_km_per_s": 5.9, "lifetime_ps": 3.5, "percent_of_heat": 3.2}, {"branch": 3, "at": "q = (2/11, 1/11, 1/11)", "equivalent_wavevectors": 24, "frequency_cm-1": 100, "speed_km_per_s": 5.2, "lifetime_ps": 1.6, "percent_of_heat": 2.9}, {"branch": 2, "at": "q = (1/11, 0, 0)", "equivalent_wavevectors": 6, "frequency_cm-1": 21, "speed_km_per_s": 3.2, "lifetime_ps": 9.4, "percent_of_heat": 2.5}, {"branch": 1, "at": "q = (1/11, 0, 0)", "equivalent_wavevectors": 6, "frequency_cm-1": 21, "speed_km_per_s": 3.1, "lifetime_ps": 7.7, "percent_of_heat": 1.9}, {"branch": 3, "at": "q = (2/11, 0, 1/11)", "equivalent_wavevectors": 12, "frequency_cm-1": 92, "speed_km_per_s": 5.4, "lifetime_ps": 1.9, "percent_of_heat": 1.9}, {"branch": 2, "at": "q = (1/11, 1/11, 0)", "equivalent_wavevectors": 12, "frequency_cm-1": 30, "speed_km_per_s": 3.0, "lifetime_ps": 4.4, "percent_of_heat": 1.9}], "heat_capacity_weighted_anharmonic_linewidth_percent_of_frequency": 6.6, "cubic_forces_at_classical_thermal_displacements_percent_of_harmonic": 29, "four_phonon_percent_of_heat_carrying_phonons_scattering": 11, "tunnelling_percent_of_conductivity": 18}, "structure": {"cell": {"a": 4.464}, "sites": [["Ni", "4a", 0.1013, 0.1013, 0.1013], ["Si", "4a", 0.4031, 0.4031, 0.4031]], "relaxed_in": "r²SCAN", "starting_structure": "a measured one from the Crystallography Open Database"}, "ground_state": {"method": "r²SCAN", "program": "dft", "energy_above_hull_meV_per_atom": 108, "magnetic_order": "none"}, "notes_on_the_results": {"notes": ["The conductivity would be 11% higher without four-phonon scattering, and unchanged in the relaxation-time approximation.", "Our own correction for the longest sound waves, which phono3py's mesh samples poorly, gives 8% of the conductivity.", "At 600 K its phonons are strongly damped. Heat then also shifts their frequencies, which is left out, and can change the value by a third or more.", "A separate calculation of its harmonic spectrum, by frozen waves, found no imaginary mode at its own wavevectors.", "The remaining notes are on the crystal's structure and ground state.", "The crystal lies 108 meV per atom above another structure of this formula, a measured one (COD 2300558) in space group Pnma."]}, "run_times": {"this_property": ["Drawing of randomly displaced supercells: 1 s on 4 vCPUs (AMD EPYC).", "r²SCAN single point, 112 runs: from 8 s (24 atoms, 4×4×4 k-mesh) to 41 s (40 atoms, 128 k-points) on 16 vCPUs, summing to 32 min.", "phono3py and FourPhonon, phonon Boltzmann transport with three-phonon scattering and randomly sampled four-phonon processes, after a fit of force constants to given forces (8 atoms, 1,331 three-phonon q-points): 74 s on 16 vCPUs (AMD EPYC).", "Together these used 9.0 vCPU-hours."]}}